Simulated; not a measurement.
{"fragment": "CH3OH", "formula": "CH4O", "face": "ZrSi₂(021)", "about": "Part of a network of reactions for the thermal atomic layer deposition of ZrSi2 on itself. The slab was cut from the crystal at rev-vdW-DF2's lattice (a = 3.698, b = 14.789, c = 3.674 Å), and is 8.9 Å thick, with its lowest 56% of atoms held and Si outermost. In rev-vdW-DF2 it had the lowest surface energy, by only 2.8%, of 36 endings of 9 low-index faces that aren't polar, each in its smallest cell, at chemical potentials midway between those of the film's equilibria with its two neighbouring solids. In rev-vdW-DF2's tests of this slab with Cl, CO and an adatom, a finer k-mesh than the energies' moved an energy of adsorption by up to 0.02 eV (1.3%), a wider cell (where the site was the same) by 0.03 eV (2.3%), and more held layers by 0.10 eV (7.1%), where the percentages are of those energies' mean size. By rev-vdW-DF2's static energies this ending would take up more Si even at the film's Si-poor limit, so a lone fragment here binds to a face that would probably be partly covered.", "method": "Plane-wave PAW DFT. rev-vdW-DF2 made the structures and vibrations, from starts that learned potentials proposed, and r²SCAN+rVV10, optB88-vdW and RPBE are single points on those structures. optB88-vdW is close kin to rev-vdW-DF2, so their agreement shows little, and RPBE has no dispersion, so it binds large fragments too weakly. A star marks what is adsorbed. Each fragment is alone in its cell on a clean face, where a film that grows is crowded and rough. Energies are electronic, with no zero-point energy unless they say so. The slab is Zr18Si36, with its lowest 30 atoms held, in a cell of 0.92 nm² by 25 Å, with a dipole correction. Its k-mesh is 2×2 shifted for structures and 3×3 for energies, which are extrapolated from a Gaussian smearing of 0.2 eV. Each energy had a search for lower electronic states. rev-vdW-DF2's also tested for a magnet, and the other methods have spin only where it found one. Free molecules and solids were relaxed in rev-vdW-DF2 too, in cells and meshes of their own, and each method has one cutoff for them and the slab. Atoms count as bonded within 1.22 times the sum of their covalent radii plus 0.1 Å, and hollows of different stacking aren't told apart. Wavenumbers are with the slab held still, so by the reduced mass the stretch of a bond to one of its atoms is too low, by up to about half where that atom is much the lighter.", "search": "The learned potential PET-MAD relaxed 40 starts, which were made by docking it at random sites. It then tried 16 changes to the lowest. Another learned potential relaxed 96 more starts. DFT relaxed 5 of the proposed structures.", "known_errors": ["Against 9 binding energies of H, O and small molecules on Ru, Rh and Ir, derived from measurements, the mean absolute error was 0.33 eV (29% of the mean size) in rev-vdW-DF2, 0.49 (43%) in r²SCAN+rVV10, 0.33 (29%) in optB88-vdW and 0.29 (25%) in RPBE. In rev-vdW-DF2, all of them were too strong. RPBE's error is mostly that of NH₃ and two alkanes, which it binds too weakly or not at all. In rev-vdW-DF2, 7 differences between them of over 0.2 eV (0.61 on average) were 25% off, and 100% had the right sign. So rev-vdW-DF2 missed our pass mark (0.2 eV and 25%, with differences under 50% off and 85% right in sign). Trends between faces are barely tested. No measured case had a halogen, a precursor or a large ligand, or was on Mo or a compound.", "A random 75 early fragments were searched again, about three times as hard and from another seed. In rev-vdW-DF2 that found a state over 0.1 eV lower (3% of a mean formation energy) in 6 of them, by at most 0.8 eV. The larger ones among them had had about 50 to 65 starts on PET-MAD, where later ones have 112."], "adsorption_energy_eV": {"reaction": "CH3OH(g) → CH3OH*", "rev-vdW-DF2": -0.74, "r²SCAN+rVV10": -0.8, "optB88-vdW": -0.77, "RPBE": -0.19, "range": "0.61 eV, 98% of their mean size (0.06 eV without RPBE)", "signs": "agree"}, "formation_energy_eV": {"reaction": "CH4(g) + H2O(g) → CH3OH* + H2(g)", "rev-vdW-DF2": 0.43, "r²SCAN+rVV10": 0.48, "optB88-vdW": 0.38, "RPBE": 1.1, "range": "0.72 eV, 121% of their mean size (0.10 eV without RPBE)", "signs": "agree"}, "desorption": {"about": "Whole, by detailed balance with an ideal gas, assuming that every collision sticks with no barrier, on 15 sites a nm². It may react sooner. The adsorbate's atoms vibrate harmonically on a rigid slab, with imaginary modes and those under 50 cm⁻¹ raised to that, which understates the entropy of what is loosely bound.", "°C": [200, 300, 400], "rev-vdW-DF2_zero_point_change_on_adsorbing_eV": 0.04, "free_energy_of_adsorption_at_10_Pa_eV": {"rev-vdW-DF2": [0.44, 0.68, 0.91], "r²SCAN+rVV10": [0.38, 0.62, 0.85], "optB88-vdW": [0.41, 0.65, 0.88]}, "log10_rate_constant_per_s": {"rev-vdW-DF2": [8.9, 10.1, 10.9], "r²SCAN+rVV10": [8.2, 9.6, 10.4], "optB88-vdW": [8.6, 9.8, 10.7], "range": [0.7, 0.5, 0.5]}, "unbound_at_this_structure_or_too_weakly_bound_for_a_rate_in": ["RPBE"]}, "in_rev-vdW-DF2": {"bonded": "O to 1 Zr", "bonds_to_the_slab_Å": {"O5–Zr(s)": [2.34]}, "own_bonds_Å": {"C1–H2": 1.1, "C1–H3": 1.1, "C1–H4": 1.1, "C1–O5": 1.44, "O5–H6": 0.98}, "bader_charge_e": -0.05, "bader_charges_e": {"C1": 0.46, "H2": 0.03, "H3": 0.03, "H4": 0.04, "O5": -1.15, "H6": 0.55}, "work_function_eV": {"clean": 4.95, "with_it": 4.11}, "d_band_centre_of_the_bonded_atoms_when_clean_eV": 1.3, "largest_move_of_a_slab_atom_Å": 0.19, "wavenumbers_cm-1": "63 102 113 134 188 248 393 974 1035 1124 1252 1410 1432 1442 2938 3014 3042 3413", "poses_and_their_eV_above_it_on_the_structures_mesh": [["O to 1 Zr", 0.0], ["O to 1 Zr", 0.04], ["O to 1 Zr", 0.05], ["O to 1 Zr", 0.12], ["O to 1 Si", 0.41]], "structure_Å": "C1 0.00 0.00 2.63; H2 0.24 -0.63 3.50; H3 0.44 1.00 2.75; H4 -1.09 0.08 2.52; O5 0.50 -0.62 1.43; H6 1.41 -0.98 1.54; Zr(s) 0.19 -0.37 -0.88"}, "run_times": ["a search for a fragment's poses with the learned potential PET-MAD (60 atoms): 188 s on 16 vCPUs (Intel Xeon).", "relaxations with a learned potential, and not DFT (60 atoms): 19 s on one shared H100.", "rev-vdW-DF2 relaxation of a slab, 6 runs (54 to 60 atoms): 18 to 304 s each on 16 vCPUs (AMD EPYC, Intel Xeon).", "rev-vdW-DF2 single point on a slab, with a search for lower electronic states, 3 runs (54 to 60 atoms): 11 to 240 s each on 16 vCPUs (AMD EPYC, Intel Xeon).", "r²SCAN+rVV10 single point on a slab, with a search for lower electronic states, 2 runs (54 to 60 atoms): 64 to 105 s each on 16 vCPUs (AMD EPYC, Intel Xeon).", "optB88-vdW single point on a slab, with a search for lower electronic states, 2 runs (54 to 60 atoms): 24 to 50 s each on 16 vCPUs (AMD EPYC, Intel Xeon).", "RPBE single point on a slab, with a search for lower electronic states, 2 runs (54 to 60 atoms): 16 s each on 16 vCPUs (AMD EPYC).", "rev-vdW-DF2 force constants of an adsorbate by finite differences in the DFT code (60 atoms): 801 s on 16 vCPUs (Intel Xeon)."]}